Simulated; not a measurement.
{"formula": "C16H13ClN2S", "space_group": "P-1", "property": "Bader charges", "method": {"name": "r²SCAN+rVV10, with Bader's analysis of the density", "program": "our DFT code", "known_error": "In our tests on over 100 crystals, our DFT code's and VASP's mean charges of an element differed by 0.01 e in the median, and by about 0.3 e at most, in perchlorates, where our DFT code's match a calculation with all the electrons."}, "notes": ["Sites are numbered by element in the order of the structure's list, and are given only where an element's atoms differ by 0.05 e or more.", "A Bader charge is not an oxidation state: in a salt it's usually smaller, and in an alloy it also counts how the atoms share the space.", "Our own script averages the atoms' charges, and gives any maximum of the density on a bond between two like atoms of a non-metal or metalloid to those atoms."], "caution": "The crystal's structure or ground state is in some doubt; see the notes after the results.", "structure": {"cell": {"a": 8.062, "b": 8.636, "c": 10.164, "alpha": 85.66, "beta": 83.37, "gamma": 71.85}, "sites": [["C", "2i", 0.0183, 0.1872, 0.3899], ["C", "2i", 0.0277, 0.6464, 0.6497], ["C", "2i", 0.0649, 0.3979, 0.2353], ["C", "2i", 0.1496, 0.0721, 0.3188], ["C", "2i", 0.1653, 0.5259, 0.5753], ["C", "2i", 0.1956, 0.283, 0.1624], ["C", "2i", 0.1829, 0.847, 0.9341], ["C", "2i", 0.238, 0.1201, 0.2047], ["C", "2i", 0.2722, 0.9756, 0.8861], ["C", "2i", 0.3003, 0.6747, 0.9019], ["C", "2i", 0.3139, 0.9776, 0.7353], ["C", "2i", 0.3812, 0.446, 0.4042], ["C", "2i", 0.4057, 0.6705, 0.7705], ["C", "2i", 0.41, 0.8078, 0.6952], ["C", "2i", 0.4697, 0.6294, 0.2306], ["C", "2i", 0.478, 0.4737, 0.2871], ["H", "2i", 0.0537, 0.8464, 0.5216], ["H", "2i", 0.0608, 0.8735, 0.8878], ["H", "2i", 0.1482, 0.8531, 0.0412], ["H", "2i", 0.1857, 0.944, 0.3501], ["H", "2i", 0.19, 0.0964, 0.9164], ["H", "2i", 0.1906, 0.399, 0.6121], ["H", "2i", 0.1921, 0.0255, 0.6867], ["H", "2i", 0.2219, 0.591, 0.9049], ["H", "2i", 0.2635, 0.321, 0.0735], ["H", "2i", 0.3401, 0.0289, 0.1496], ["H", "2i", 0.3947, 0.9496, 0.9324], ["H", "2i", 0.3911, 0.6278, 0.9782], ["H", "2i", 0.3928, 0.0589, 0.7046], ["N", "2i", 0.2547, 0.5639, 0.4712], ["N", "2i", 0.4773, 0.7514, 0.1782], ["S", "2i", 0.4463, 0.237, 0.446], ["Cl", "2i", 0.0162, 0.6007, 0.1784]], "relaxed_in": "r²SCAN+rVV10", "starting_structure": "a measured one from the Crystallography Open Database"}, "values": {"mean_charges_e": {"C": 0.13, "H": 0.04, "N": -1.3, "S": 0.23, "Cl": -0.25}, "charges_of_unlike_sites_e": {"C1": -0.03, "C2": 0.02, "C3": 0.03, "C4": -0.02, "C5": 0.68, "C6": 0.02, "C7": 0.03, "C8": -0.03, "C9": 0.04, "C10": 0.03, "C11": 0.04, "C12": 0.4, "C13": 0.03, "C14": -0.21, "C15": 0.92, "C16": 0.12, "H1": 0.07, "H2": 0.01, "H3": 0.01, "H4": 0.07, "H5": 0.01, "H6": 0.07, "H7": 0.02, "H8": 0.03, "H9": 0.09, "H10": 0.11, "H11": 0.01, "H12": 0.03, "H13": 0.05}, "mean_basin_volumes_Å3": {"C": 9.4, "H": 6.6, "N": 19.2, "S": 25.4, "Cl": 30.5}}, "ground_state": {"method": "r²SCAN+rVV10", "program": "our DFT code", "energy_above_hull_meV_per_atom": 253, "magnetic_order": "none"}, "notes_on_the_results": {"notes": ["The remaining notes are on the crystal's structure and ground state.", "Its volume ends 8% smaller than in the measured structure from which it began. The calculation leaves out thermal and zero-point expansion.", "In our tests on crystals of molecules, so narrow a gap in r²SCAN+rVV10 was typically 25 to 40% narrower than HSE06's, which may itself be too narrow."]}, "run_times": {"this_property": ["Our DFT code, r²SCAN+rVV10 single point with Bader charges (66 atoms, 60 k-points): 66 s on 16 vCPUs (Intel Xeon)."]}}